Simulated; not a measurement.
{"material": "amorphous Si₈₅Al₁₅ oxynitride with 52% N", "nominal_atomic_percent": {"Al": 5.93, "N": 31.43, "O": 29.01, "Si": 33.63}, "how_its_cells_were_made": "The learned potential PET-MAD-S 1.6 cooled 6 melts of about 101 atoms (starting temperature 3700 to 4400 K) at 82 to 97 K/ps, with its pressure corrected to DFT's, to 45% of their starting temperature, and then to 300 K in a few ps. VASP, in r²SCAN+rVV10 without spin, then relaxed each glass's atoms and volume at 0 K. Springs kept the hot anions from pairing. So fast a quench leaves more disorder than a real glass has, and the composition may really crystallise or unmix.", "cells": 6, "density": {"method": "The volume that VASP's r²SCAN+rVV10 gave after the learned potential's quench.", "known_error": "It was 4% from the measured density (root mean square) in 45 oxide glasses and dense films.", "g_per_cm3": 2.86}, "thermal_conductivity": {"method": "Calculated by the harmonic theory of Allen and Feldman, in r²SCAN+rVV10 without spin, by our plane-wave PAW DFT code. That relaxed each cell's atoms again at its volume, to 0.003 eV/Å, and found its force constants by perturbation theory, at 500 eV and Γ. They were interpolated to 4×4×4 wavevectors, with the long-ranged forces of the Born charges. Those forces are left out in cell 4, where the filled and empty levels at that k-point, which may be a defect's, lie within 0.5 eV, and the levels there are smeared by 0.05 eV. A mode's diffusivity sums its couplings to the others by the heat flux, and we gave that sum's delta function a Gaussian's standard deviation of 1.6 to 1.8 meV, which is four spacings of the lower half of the modes. The modes have Bose–Einstein statistics, and the structure is frozen at every temperature. Anharmonicity, the long free paths of sound waves, any electrons' heat and a film's interfaces are left out.", "known_error": "It usually reads low, and it failed its check on films. For about 55 bulk oxide glasses at room temperature, it gave a median 0.8 of the measured value, and 0.65 to 1.1 for eight in ten. About a quarter of those were measured as diffusivities, which we multiplied by our own heat capacities. For 19 oxide and nitride films the median was 0.8 too, but that range was 0.5 to 1.6, and it predicted the changes between one laboratory's films no better than assuming none. In–Zn and In–Ga–Zn oxides read 0.45 to 0.75, and no oxide of Hf or Zr could be checked. Other temperatures are nearly unchecked, and the cold values can be much lower still, as Si₃N₄'s was at 100 K.", "numerical_tests": "In tests on three to fourteen oxide cells each, other k-points, a higher cutoff or HSE06 moved the value at 300 K by under 2%. Twice the atoms moved Al₂O₃'s by 2%, and SiO₂'s by −1 ± 8%. VASP's force constants, with our own sum, agreed within 3% in two cells.", "cautions": ["Some of these results are doubtful; see the notes after them."], "at_300_k_w_per_m_k": 1.25, "its_standard_error_over_the_cells": 0.04, "by_cell_at_300_k_w_per_m_k": {"1": 1.32, "2": 1.24, "3": 1.28, "4": 1.23, "5": 1.09, "6": 1.35}, "thermal_diffusivity_at_300_k_mm2_per_s": 0.611, "by_temperature_w_per_m_k": {"100 K": 0.492, "150 K": 0.771, "200 K": 0.981, "250 K": 1.14, "300 K": 1.25, "400 K": 1.41, "500 K": 1.5, "600 K": 1.56}, "notes_on_the_results": {"cautions": ["In cells 1, 2, 3, 5 and 6, halving or doubling the Gaussian changes the value at 100 K by 11 to 14%."]}}, "minimum_thermal_conductivity": {"method": "Cahill and Pohl's formula, for comparison, with the speeds of sound from Voigt's averages of VASP's r²SCAN+rVV10 elastic constants. For those a learned potential proposed how the ions follow a strain.", "known_error": "For about 75 oxides and nitrides, the value at 300 K was a median 1.0 times the measured one, and 0.7 to 1.6 for eight in ten. Such cells' Young's moduli average about a fifth under the measured ones, so the speeds are probably a tenth low.", "longitudinal_and_transverse_speeds_km_per_s": [8.74, 4.96], "at_300_k_w_per_m_k": 1.5, "at_high_temperature_w_per_m_k": 2.0}, "thermodynamics": {"method": "Our harmonic sums over the same r²SCAN+rVV10 modes of our DFT code, at constant volume.", "known_error": "They weren't checked against measurements. They leave out anharmonicity, expansion, the glass transition and the configurational entropy.", "heat_capacity_j_per_g_k": {"100 K": 0.198, "150 K": 0.354, "200 K": 0.494, "250 K": 0.614, "300 K": 0.716, "400 K": 0.868, "500 K": 0.969, "600 K": 1.04}, "vibrational_entropy_at_300_k_j_per_k_and_mole_of_atoms": 11.5, "zero_point_energy_mev_per_atom": 106.0}, "vibrations": {"method": "Our sums over the same harmonic r²SCAN+rVV10 modes and Allen–Feldman diffusivities of our DFT code, with the cells pooled. A participation ratio is 1 where all atoms share a mode's energy equally.", "known_error": "They weren't checked against measurements. In four cells of various glasses, VASP's wavenumbers agreed within about 5 cm⁻¹ (root mean square). So small a cell describes the lowest band poorly, and overstates a localised mode's participation ratio.", "columns": ["per cent of the modes", "their mean diffusivity in mm²/s", "per cent of the conductivity at 300 K", "their mean participation ratio at Γ", "per cent of the infrared intensity at Γ, by the Born charges of cells 1, 2, 3, 5 and 6"], "by_wavenumber_per_cm": {"0 to 100": [1.7, 1.752, 8.4, 0.31, 0.1], "100 to 200": [9.3, 0.869, 22.0, 0.46, 0.5], "200 to 300": [12.5, 0.744, 23.4, 0.47, 1.8], "300 to 400": [13.7, 0.641, 19.8, 0.49, 3.8], "400 to 500": [11.7, 0.496, 11.5, 0.48, 7.8], "500 to 600": [8.1, 0.427, 5.7, 0.41, 6.0], "600 to 700": [7.9, 0.359, 3.8, 0.35, 7.5], "700 to 800": [8.4, 0.247, 2.2, 0.3, 12.0], "800 to 900": [7.2, 0.187, 1.1, 0.21, 18.5], "900 to 1000": [7.0, 0.195, 0.9, 0.18, 19.7], "1000 to 1100": [6.7, 0.219, 0.7, 0.17, 12.7], "1100 to 1200": [4.4, 0.226, 0.4, 0.11, 7.6], "1200 to 1300": [1.3, 0.117, 0.0, 0.05, 1.5], "1300 to 1400": [0.1, 0.054, 0.0, 0.02, 0.4]}}, "dielectric_response": {"method": "Perturbation theory in r²SCAN+rVV10 by our DFT code, on a shifted 2×2×2 mesh, with the ions' part from the harmonic modes at Γ. One soft mode can dominate that part in a cell, so these are medians over cells 1, 2, 3, 5 and 6.", "known_error": "These weren't themselves checked against measurements. In 356 oxide cells both constants were a median 2% above those of a method in VASP, whose static constant erred by about 25% against measured oxides. That one was 1.6 to 1.8 times too high for five of nine films with much La or Zr, and only 0.4 to 0.6 of the four highest measured constants, those of Nb₂O₅, SrTa₂O₆, LaLuO₃ and a bismuth borate.", "electronic_dielectric_constant": 3.32, "static_dielectric_constant": 7.2, "mean_born_charges_e": {"Al": 2.85, "N": -2.27, "O": -1.91, "Si": 3.26}}, "run_times": ["r²SCAN+rVV10 relaxation, perturbation theory with a field and Allen–Feldman sums in our DFT code, 5 runs (96 to 104 atoms): 319 to 414 s each on 16 vCPUs (AMD EPYC, Intel Xeon).", "r²SCAN+rVV10 relaxation, perturbation theory and Allen–Feldman sums in our DFT code (101 atoms): 435 s on 16 vCPUs (AMD EPYC)."]}